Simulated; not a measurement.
{"material": "an amorphous solid of 63.4% SiO₂, 36.6% SrO by moles", "nominal_atomic_percent": {"O": 62.03, "Si": 24.07, "Sr": 13.9}, "how_its_cells_were_made": "The learned potential PET-MAD-S 1.6 cooled 6 melts of about 100 atoms (starting temperature 3900 to 4300 K) at 87 to 94 K/ps, with its pressure corrected to DFT's, to 45% of their starting temperature, and then to 300 K in a few ps. VASP, in r²SCAN+rVV10 without spin, then relaxed each glass's atoms and volume at 0 K. Springs kept the hot anions from pairing. So fast a quench leaves more disorder than a real glass has, and the composition may really crystallise or unmix.", "cell": "Number 1 of 6. One cell's values scatter about the glass's.", "atoms_in_the_cell": {"O": 62, "Si": 24, "Sr": 14}, "structure": {"method": "A learned potential's quench, last relaxed in r²SCAN+rVV10 by our DFT code.", "cubic_cell_side_angstrom": 11.414, "positions_angstrom": {"O": [[6.45, 7.99, 8.71], [2.83, 1.99, 2.76], [7.19, 2.27, 11.26], [6.34, 1.96, 6.32], [5.78, 1.3, 1.73], [0.19, 7.74, 9.25], [5.8, 9.84, 4.64], [0.17, 5.54, 1.4], [10.2, 9.31, 0.14], [2.68, 5.37, 0.52], [9.09, 3.68, 10.19], [7.37, 4.37, 3.97], [2.58, 2.65, 5.3], [5.77, 5.79, 10.53], [8.17, 7.89, 10.56], [8.08, 5.73, 8.84], [8.79, 1.01, 3.79], [7.26, 8.03, 5.86], [0.69, 5.28, 10.22], [11.35, 7.99, 2.51], [4.54, 3.18, 7.9], [5.53, 6.24, 4.48], [0.55, 9.3, 4.68], [0.32, 0.05, 10.82], [0.37, 2.29, 3.52], [4.72, 3.79, 4.52], [10.38, 10.03, 9.03], [1.61, 9.98, 2.35], [2.24, 4.44, 3.77], [10.41, 11.13, 5.63], [9.74, 3.92, 7.75], [10.09, 5.98, 3.55], [7.78, 9.16, 1.36], [0.35, 5.7, 7.67], [4.57, 0.09, 6.12], [6.26, 4.61, 6.41], [5.84, 0.57, 8.48], [3.1, 5.4, 6.11], [10.51, 10.58, 2.98], [4.01, 8.81, 1.8], [2.52, 7.81, 3.71], [7.76, 4.67, 0.74], [9.06, 7.99, 8.18], [4.7, 1.72, 10.68], [9.47, 2.56, 1.17], [5.27, 3.83, 0.76], [9.36, 7.03, 1.26], [3.91, 8.98, 6.49], [11.28, 4.23, 5.63], [6.02, 6.35, 1.64], [7.12, 10.76, 6.62], [7.22, 3.29, 8.41], [11.21, 8.79, 6.91], [5.69, 10.61, 10.6], [1.41, 10.84, 6.81], [9.08, 0.11, 10.64], [3.42, 10.32, 4.07], [8.45, 9.88, 4.43], [2.58, 6.73, 8.89], [3.41, 11.34, 9.21], [1.06, 3.22, 0.31], [0.78, 3.06, 7.99]], "Si": [[0.22, 10.14, 6.04], [8.43, 3.29, 0.23], [8.52, 4.19, 8.75], [5.68, 2.26, 0.47], [4.83, 0.29, 9.83], [2.97, 9.14, 2.94], [10.41, 10.63, 10.59], [0.27, 9.43, 3.09], [5.97, 0.49, 6.89], [10.53, 8.57, 8.37], [9.52, 11.11, 4.25], [4.34, 10.0, 5.37], [6.23, 5.21, 0.54], [8.9, 8.39, 0.52], [6.07, 4.76, 4.76], [3.22, 4.19, 5.13], [1.2, 4.82, 0.34], [11.3, 4.15, 7.2], [1.85, 2.78, 3.74], [6.01, 3.27, 7.32], [7.84, 7.29, 9.06], [10.63, 6.56, 2.18], [1.04, 6.32, 9.03], [7.21, 9.53, 5.43]], "Sr": [[8.03, 0.3, 1.46], [3.81, 4.6, 9.91], [4.81, 1.37, 3.8], [2.44, 9.29, 8.44], [5.14, 6.93, 6.82], [1.01, 1.02, 1.53], [5.63, 8.34, 0.13], [7.66, 6.95, 3.42], [2.54, 1.51, 7.45], [7.62, 10.31, 9.1], [3.78, 6.16, 2.53], [0.85, 6.47, 5.12], [9.66, 3.43, 3.79], [11.09, 2.33, 10.02]]}}, "density": {"method": "The volume that VASP's r²SCAN+rVV10 gave after the learned potential's quench.", "known_error": "It was 4% from the measured density (root mean square) in 45 oxide glasses and dense films.", "g_per_cm3": 3.23}, "thermal_conductivity": {"method": "Calculated by the harmonic theory of Allen and Feldman, in r²SCAN+rVV10 without spin, by our plane-wave PAW DFT code. That relaxed the cell's atoms again at its volume, to 0.003 eV/Å, and found its force constants by perturbation theory, at 500 eV and Γ. They were interpolated to 4×4×4 wavevectors, with the long-ranged forces of the Born charges. A mode's diffusivity sums its couplings to the others by the heat flux, and we gave that sum's delta function a Gaussian's standard deviation of 1.3 meV, which is four spacings of the lower half of the modes. The modes have Bose–Einstein statistics, and the structure is frozen at every temperature. Anharmonicity, the long free paths of sound waves, any electrons' heat and a film's interfaces are left out.", "known_error": "It usually reads low, and it failed its check on films. For about 55 bulk oxide glasses at room temperature, it gave a median 0.8 of the measured value, and 0.65 to 1.1 for eight in ten. About a quarter of those were measured as diffusivities, which we multiplied by our own heat capacities. For 19 oxide and nitride films the median was 0.8 too, but that range was 0.5 to 1.6, and it predicted the changes between one laboratory's films no better than assuming none. In–Zn and In–Ga–Zn oxides read 0.45 to 0.75, and no oxide of Hf or Zr could be checked. Other temperatures are nearly unchecked, and the cold values can be much lower still, as Si₃N₄'s was at 100 K.", "cautions": ["Some of these results are doubtful; see the notes after them."], "at_300_k_w_per_m_k": 0.602, "along_x_y_and_z_at_300_k_w_per_m_k": [0.613, 0.631, 0.563], "by_temperature_w_per_m_k": {"100 K": 0.377, "150 K": 0.467, "200 K": 0.527, "250 K": 0.57, "300 K": 0.602, "400 K": 0.648, "500 K": 0.677, "600 K": 0.696}, "notes_on_the_results": {"cautions": ["In this cell, some interpolated modes away from Γ are imaginary, and are left out."]}}, "dielectric_response": {"method": "Perturbation theory in r²SCAN+rVV10 by our DFT code, on a shifted 2×2×2 mesh, with the ions' part from the harmonic modes at Γ. One soft mode can dominate that part in a cell.", "known_error": "These weren't themselves checked against measurements. In 356 oxide cells both constants were a median 2% above those of a method in VASP, whose static constant erred by about 25% against measured oxides. That one was 1.6 to 1.8 times too high for five of nine films with much La or Zr, and only 0.4 to 0.6 of the four highest measured constants, those of Nb₂O₅, SrTa₂O₆, LaLuO₃ and a bismuth borate.", "electronic_dielectric_constant": 2.53, "static_dielectric_constant": 7.65, "mean_born_charges_e": {"O": -1.72, "Si": 3.04, "Sr": 2.41}}, "run_times": ["r²SCAN+rVV10 relaxation, perturbation theory with a field and Allen–Feldman sums in our DFT code (100 atoms): 454 s on 16 vCPUs (AMD EPYC)."]}